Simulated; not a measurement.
{"formula": "ZrSiO4", "space_group": "I4_1/amd", "property": "an insulator's optical gap, which is its quasiparticle gap less the exciton's binding", "method": {"name": "G₀W₀ with the Bethe–Salpeter equation, starting from the crystal as relaxed in r²SCAN", "program": "dft", "as_run": ["Optical gap by G₀W₀ and the Bethe–Salpeter equation, in the DFT code, from r²SCAN's states on its structure from r²SCAN. Spin–orbit coupling, phonons and the ions' screening are left out."], "by_quantity": ["optical gap: G₀W₀ and the Bethe–Salpeter equation, for the lowest exciton, which may be dark or indirect; estimated for the indirect exciton, with the direct one at 6.52 eV"], "in_general": "The lowest singlet exciton's binding energy is taken off G₀W₀'s gap from r²SCAN, which copper can make 1 eV too low. Spin–orbit coupling, phonons and the ions' screening are left out. The result missed 45 measured optical gaps above 3 eV by 0.4 eV on average, against HSE06's 0.8. It was 0.3 eV too high in d⁰ and f⁰ oxides under 5 eV, probably partly because our basis is incomplete, and averaged 0.3 too low above 5 eV. The DFT code calculates the quasiparticle levels and solves the equation. Our own scripts extrapolate both in k-points and basis, subtract the binding from the gap, and use the Wannier–Mott formula for an exciton that is too wide.", "caveats": ["No parameter was fitted to measurement, but r²SCAN is G₀W₀'s usual start here because it came nearest to measured gaps in tests, which may have included this crystal."]}, "notes": ["Optical gap by G₀W₀ and the Bethe–Salpeter equation, in the DFT code, from r²SCAN's states on its structure from r²SCAN. Spin–orbit coupling, phonons and the ions' screening are left out."], "caution": "Some of these results are doubtful; see the notes after them.", "structure": {"origin_choice": 2, "cell": {"a": 6.624, "c": 5.988}, "sites": [["Zr", "4a", 0, 0.75, 0.125], ["Si", "4b", 0, 0.25, 0.375], ["O", "16h", 0, 0.066, 0.1959]], "relaxed_in": "r²SCAN", "starting_structure": "a measured one from the Crystallography Open Database"}, "values": {"optical_gap_by_G₀W₀_and_the_Bethe–Salpeter_equation_in_eV": "6.23 (estimated for the indirect exciton, with the direct one at 6.52 eV)", "energy_of_the_lowest_direct_exciton_by_G₀W₀_and_the_Bethe–Salpeter_equation_in_eV": 6.52, "excess_of_the_least_direct_gap_over_the_band_gap_by_G₀W₀_before_the_exciton_in_eV": 0.28, "binding_energy_of_the_exciton_that_the_optical_gap_counts_in_eV": 1.07, "band_gap_by_G₀W₀_before_the_exciton_in_eV": 7.3, "is_found_to_have_a_dark_or_weak_lowest_exciton_with_no_bright_line_within_0.4_eV_(counted_as_no_if_its_brightness_isn't_calculated)": false}, "notes_on_the_results": {"notes": ["Band gap by G₀W₀: 7.30 eV, indirect, from Γ to a point near k = (0.46, 0.39, 0.49). The least direct gap is 7.59 eV, at Γ. Here k is in the reciprocal axes of the conventional cell.", "On r²SCAN's bands, all moved by one shift, the equation binds the lowest singlet exciton by 1.08 eV below the least direct gap, with an electronic permittivity of 3.59 in the random-phase approximation, after numerical corrections to the 1.05 and 1.05 eV that meshes of 64 and 216 k-points give. On G₀W₀'s own levels, by a run on a coarse mesh, that becomes 1.07 eV.", "The lowest singlet is dark, with an oscillator strength under 0.0001 per nm³. It sets the optical gap all the same, since it can still absorb a little, by itself or with a phonon. Where the first bright line lies isn't settled.", "Optical gap: 6.23 eV, with a numerical error of about 0.09 eV. That is an estimate of the indirect exciton's energy. Only the direct exciton is calculated, which lies at 6.52 eV, and the indirect one is taken to be bound as strongly. A compact exciton gains less from an indirect gap, so the real edge may lie somewhat higher. Light makes an indirect exciton only with a phonon, so absorption begins weakly."], "on_the_method": {"caveats": ["Optical gap: 6.23 eV, with a numerical error of about 0.09 eV. That is an estimate of the indirect exciton's energy."], "uncertainty_of_the_calculation": {"optical gap": "0.09 eV"}}}, "run_times": {"this_calculation": ["G₀W₀@r²SCAN quasiparticle energies with their ground state, 6 runs (12 atoms): from 14 s (4 k-points, 338 bands, 100 eV screening cutoff) to 4.3 min (4×4×4 k-mesh, 338 bands, 100 eV screening cutoff) on 4 vCPUs (Intel Xeon), summing to 11 min.", "r²SCAN single point with band energies, 2 runs (12 atoms, 7×7×7 k-mesh): 5 s (bands at 18 k-points) and 8 s (bands at 53 k-points) on 4 vCPUs (Intel Xeon).", "r²SCAN DFPT permittivity and Born charges with their ground state (12 atoms, 5×5×5 k-mesh): 36 s on 16 vCPUs (Intel Xeon).", "BSE@r²SCAN singlet and triplet excitons with their ground state and RPA screening, 4 runs (12 atoms): from 17 s (4×4×4 k-mesh, 14 valence and 10 conduction bands, 106 empty bands in the screening, 50 eV screening cutoff) to 1.7 min (4×4×4 k-mesh, 24 valence and 33 conduction bands, 344 empty bands in the screening, 110 eV screening cutoff) on 16 vCPUs, summing to 4.0 min.", "BSE@G₀W₀@r²SCAN singlet exciton with its quasiparticle energies and ground state (12 atoms, 4×4×4 k-mesh, 14 valence and 10 conduction bands, 298 empty bands in the screening, 100 eV screening cutoff): 3.8 min on 16 vCPUs (AMD EPYC).", "Together these used 3.0 vCPU-hours."]}}